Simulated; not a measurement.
{"formula": "MnSb2", "space_group": "Pnnm", "property": "plasma frequency and Fermi velocity", "method": {"name": "r²SCAN", "program": "The DFT code and BoltzTraP2 26.3.1", "known_error": "In our tests on 28 metals, its plasma frequencies missed the measured ones by 13% in the median and were mostly too high, most of all in the magnets Fe and FeSn, at 1.7 and 2.6 times the measured."}, "notes": ["BoltzTraP2 interpolated the bands from 528 irreducible k-points. The sums over the Fermi surface are at 300 K, without spin–orbit coupling. The plasma frequency is Drude's, unscreened. All electrons are taken to have one mean free path λ, which isn't calculated. Correlations that make electrons heavier are left out.", "These are the figures of the magnetic order that is given, and can change much with that order.", "The remaining notes are on the crystal's structure and ground state.", "r²SCAN can give a metal moments that are too large, or that the real one lacks, and can choose the wrong order.", "r²SCAN's large moments on Mn made several metals' volumes over 5% too large in our tests."], "caution": "The crystal's structure or ground state is in some doubt; see the notes after the results.", "values": {"plasma_frequency_eV": 3.34, "rms_fermi_velocity_1e5_m_per_s": 5.38, "resistivity_times_mean_free_path_1e-16_ohm_m2": 25.2, "lowest_plasma_frequency_eV": 2.29, "highest_plasma_frequency_eV": 4.51, "resistivity_times_mean_free_path_along_best_axis_1e-16_ohm_m2": 15.3, "resistivity_times_mean_free_path_along_worst_axis_1e-16_ohm_m2": 45.0}, "structure": {"cell": {"a": 5.67, "b": 6.761, "c": 3.805}, "sites": [["Mn", "2a", 0, 0, 0], ["Sb", "4g", 0.1945, 0.3669, 0]], "relaxed_in": "r²SCAN", "starting_structure": "a calculated one, made by putting other elements into a structure from the Materials Project or the Crystallography Open Database and relaxing it with the learned potential PET-OMat"}, "ground_state": {"method": "r²SCAN", "program": "dft", "energy_above_hull_meV_per_atom": 48, "magnetic_order": "antiferromagnetic"}, "notes_on_the_results": {"notes": ["The plasma frequency is 4.51 eV along c, 2.81 along b and 2.29 along a, with a root mean square of 3.34. On their own k-mesh, these sums have 0.36 states per eV and atom at the Fermi level.", "The resistivity times λ is 15.3 × 10⁻¹⁶ Ω m² along c, 31.6 along b and 45.0 along a, with a harmonic mean of 25.2.", "The remaining notes are on the crystal's structure and ground state.", "The crystal's relaxation moved far from the starting structure.", "Another structure of this formula, one built by analogy in space group Pnnm too, with much the same sites, lies 13 meV per atom below the crystal.", "A non-collinear magnetic order, of which none was calculated, is likely to be lower."]}, "run_times": {"this_property": ["r²SCAN single point with band energies, 5 runs (12 atoms, 324 k-points, spin-polarised): from 41 s (bands at 77 k-points) to 66 s (bands at 528 k-points) on 16 vCPUs (AMD EPYC), summing to 4.3 min.", "BoltzTraP2, band interpolation and Boltzmann transport, 3 runs (12 atoms): from 7 s (14 bands, 77 irreducible k-points) to 9 s (16 bands, 528 irreducible k-points) on 4 vCPUs (AMD EPYC), summing to 23 s.", "Together these used 71 vCPU-minutes."]}}